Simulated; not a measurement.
{"formula": "LaCu5Ga2", "space_group": "Immm", "property": "optical response and colour of a metal", "method": {"name": "r²SCAN", "program": "dft", "known_error": "In our tests on 21 metals, its reflectance near 633 nm missed the measured one by 4 percentage points in the median, but by 19 to 28 in copper, TiN and AuAl₂, and in an earlier test by 38 in VN."}, "notes": ["The spectrum is that of independent particles, without local fields or spin–orbit coupling. The free electrons' damping isn't calculated, but taken as 0.1 eV. The transitions between bands are smeared by 0.1 eV, and their lifetimes, which would smooth peaks and dips, are left out.", "A reflectance is a flat surface's at normal incidence, and the colour is that of its mirror reflection in daylight. They and ε are means over polarisations. The film is free-standing and has that mean ε, and the sunlight is AM1.5G. The sphere is far smaller than the wavelength, and a value for a range is a mean over photon energy.", "r²SCAN puts the filled d bands of Cu too high, so any transitions from them begin too low, in a true metal by some tenths of an eV. r²SCAN misplaces the f levels of La, so the transitions from or to them are unreliable.", "The lowest plasmon is taken as the first energy at which ε₁ rises through zero with an ε₂ under 2, or under 5 if that zero is sharp. The strongest peak of energy loss can lie far higher. Over 8 eV ε₁ often grazes zero, so the plasmon can be many eV wide, and another zero could have counted. Its energy hasn't been tested against measurement."], "structure": {"cell": {"a": 3.994, "b": 6.708, "c": 9.614}, "sites": [["La", "2a", 0, 0, 0], ["Cu", "2d", 0.5, 0, 0.5], ["Cu", "8l", 0, 0.1785, 0.367], ["Ga", "4j", 0.5, 0, 0.2529]], "relaxed_in": "r²SCAN", "starting_structure": "a calculated one from the Alexandria database"}, "values": {"unscreened_plasma_energy_of_free_electrons_eV": 5.15, "least_unscreened_plasma_energy_over_polarisations_eV": 4.63, "polarisation_of_plasmon_and_onset": "along a", "lowest_plasmon_eV": 13.29, "interband_onset_eV": null, "reflectance_percent": {"450 nm": 50, "550 nm": 63, "633 nm": 74, "650 nm": 75}, "permittivity_at_633_nm": {"ε1": -14, "ε2": 11}, "interband_ε2": {"0.5 eV": 104, "0.75 eV": 64, "1 eV": 46, "1.25 eV": 36, "1.5 eV": 24, "2 eV": 9.7, "3 eV": 8.7, "5 eV": 9.4}, "plasmonic_quality_−ε1/ε2_at_633_nm": 1.3, "colour_CIELAB": {"L*": 84, "a*": 4, "b*": 13, "C*": 14}, "sunlight_absorbed_by_an_opaque_piece_percent": 29, "daylight_through_a_10_nm_film_percent": 39, "width_of_hyperbolic_range_eV": 0.0, "absorption_of_a_small_sphere_in_water_um2_per_um3": {"400 to 700 nm": 25, "700 to 1350 nm": 3.1}, "mean_interband_ε2_from_800_to_2500_nm": 52}, "ground_state": {"method": "r²SCAN", "program": "dft", "energy_above_hull_meV_per_atom": 103, "magnetic_order": "none"}, "notes_on_the_results": {"notes": ["The free electrons' plasma energy is 5.15 eV (6.0 along a, 4.6 along b and 4.6 along c). The plasmon is given for light polarised along a, where the crystal conducts best. That polarisation's ε₁ first rises through zero at 4.17 eV, but with an ε₂ of 6.5 that is too damped to count as a plasmon. The lowest zero that is sharp, or has little loss, is the plasmon at 13.29 eV.", "Up to 8 eV, the mean ε₂ of the transitions between bands has a local peak of 9.4 at 5.0 eV. For light polarised along a, the ε₂ of the transitions between bands is already over 1 at 0.3 eV, the lowest energy that is looked at, so no onset is given. A clear window, in which it stays under 1 just above the plasmon, is looked for only where the plasmon lies under 5 eV.", "At 633 nm, depending on the polarisation, it reflects 77% along a, 72% along b and 73% along c, a contrast of 5 points.", "Between 0.5 and 5 eV, a small sphere of it in water absorbs with its most prominent peak at 3.92 eV, where its cross-section for each volume is 55 μm² per μm³ and ε is −1.1 + 5.1i for the polarisation that absorbs most. The sphere's plasmon needs ε₁ near −3.5 and a small ε₂.", "From 3.52 eV to 4.17 eV, ε₁ is negative for one polarisation and positive for another, and that is the widest of several such stretches. But to count as hyperbolic it has to be larger in size than ε₂ in both, and no such range is 0.05 eV wide. Within that stretch it comes nearest at 4.04 eV, where ε is −0.89 + 6.4i along a, −0.28 + 5.1i along b and 0.96 + 7.2i along c."]}, "run_times": {"this_property": ["r²SCAN single point with independent-particle optics (8 atoms, 540 k-points, 270-point k-mesh for the optics, 120 bands, k·p interpolation between the k-points): 1.7 min on 4 vCPUs (Intel Xeon)."]}}